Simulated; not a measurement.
{"formula": "La2Pd2O7", "space_group": "Fd-3m", "property": "relaxed structure and formation energy", "method": {"name": "r²SCAN", "program": "dft", "known_error": "On oxides and halides in our tests, it missed measured formation enthalpies by 0.07 eV per atom and volumes by 1% on average. Its competing phases and elements may have used one too. Put on one zero, their energies agreed within 0.13 meV per atom in nine of ten, but about one magnetic run in fifty ended in another state."}, "notes": ["A learned potential took the relaxation's first steps, and DFT finished it. No distortion of lower symmetry was looked for, except any that an order of spins or orbitals brings, so the crystal may be unstable against one.", "The hull is built from a list of measured and predicted phases of these elements, in the same method. Most of those were relaxed by a learned potential and then loosely by DFT, which in a few left the potential's cell as it was.", "In our tests the cohesive energies of 22 transition metals missed by 0.4 eV per atom on average, and a compound carries its elements' errors in proportion.", "A label such as O1 counts that element's sites, in the structure's order.", "The formation energy is relative to double hcp La, fcc Pd (ferromagnetic in r²SCAN, unlike the real metal; the moments lower that metal by about 10 meV per Pd atom) and O₂ molecules.", "Our list of phases has no other structure of this formula, so none was compared."], "caution": "Some of these results are doubtful; see the notes after them.", "values": {"formation_energy_eV_per_atom": -2.019, "energy_above_hull_meV_per_atom": 0, "cohesive_energy_eV_per_atom": 5.29, "band_gap_eV": 0.8, "gap_is_direct": false, "least_direct_gap_eV": 1.21, "density_g_per_cm3": 6.9, "volume_Å3_per_atom": 13.19, "magnetic_order": "none", "dimensions_of_bonding": 3, "is_polar": false, "nearest_neighbours_Å": {"Pd–O": 2.04, "La–O": 2.28}, "neighbours": {"La": "8 O (2 at 2.28 and 6 at 2.58 Å, the nearest two 180° apart)", "Pd": "6 O at 2.04 Å [PdO₆ octahedron, angles 83 to 97°]", "O1": "4 La at 2.28 Å", "O2": "2 Pd at 2.04 Å (131° apart) and 2 La at 2.58 Å"}, "shortest_distances_of_other_pairs_Å": {"La–La": 3.72, "La–Pd": 3.72, "Pd–Pd": 3.72}, "lowest_mixture_of_other_formulas": [{"formula": "La8Pd4O21", "space_group": "P6_3cm", "share_of_atoms": 0.5, "formation_energy_eV_per_atom": -2.469, "structure_is_by_analogy": true}, {"formula": "LaPd2O4", "space_group": "I4_1/a", "share_of_atoms": 0.424, "formation_energy_eV_per_atom": -1.766, "structure_is_from": "the Materials Project"}, {"formula": "O2", "space_group": "C2/m", "share_of_atoms": 0.076, "formation_energy_eV_per_atom": -0.028, "structure_is_from": "the Materials Project"}], "energy_above_that_mixture_meV_per_atom": -33}, "structure": {"origin_choice": 2, "cell": {"a": 10.509}, "sites": [["La", "16c", 0, 0, 0], ["Pd", "16d", 0.5, 0.5, 0.5], ["O", "8a", 0.125, 0.125, 0.125], ["O", "48f", 0.42, 0.125, 0.125]], "relaxed_in": "r²SCAN", "before_relaxation": {"source": "a calculated one from the Alexandria database", "space_group": "Fd-3m", "origin_choice": 2, "cell": {"a": 10.605}, "sites": [["La", "16c", 0, 0, 0], ["Pd", "16d", 0.5, 0.5, 0.5], ["O", "8a", 0.125, 0.125, 0.125], ["O", "48f", 0.4176, 0.125, 0.125]]}}, "notes_on_the_results": {"notes": ["Through its 8 O, La shares edges with 6 La and 6 Pd. Through its 6 O, Pd shares edges with 6 La, and corners with 6 Pd (Pd–O–Pd 131°).", "The relaxed crystal is itself among the listed phases, one from Alexandria.", "No moments survive from a start with parallel spins.", "The band gap is indirect, from X to Γ. The least direct gap lies at a point near k = (0.38, 0, 0). Here k is in the reciprocal axes of the conventional cell.", "In our tests on compounds of Rh, Ir, Pd, Pt or Au with oxygen or a halogen, so narrow a gap in r²SCAN was typically 45 to 65% narrower than HSE06's, which may itself be too wide."]}, "run_times": {"relaxation_and_ground_state": ["The learned potential PET-MAD, first guess at the structure, which DFT may not use (22 atoms): 16 s on 4 vCPUs (AMD EPYC).", "r²SCAN single point, 3 runs (22 atoms): from 11 s (5×5×5 k-mesh) to 16 s (128 k-points) on 4 vCPUs (AMD EPYC), summing to 39 s.", "r²SCAN relaxation (22 atoms, 4×4×4 k-mesh, 5 steps): 14 s on 4 vCPUs (AMD EPYC).", "r²SCAN single point with band energies (22 atoms, 5×5×5 k-mesh, bands at 33 k-points): 8 s on 16 vCPUs (AMD EPYC).", "r²SCAN single point with band energies, 2 runs (22 atoms, 5×5×5 k-mesh): 15 s (bands at 6 k-points) and 17 s (bands at 18 k-points) on 4 vCPUs (AMD EPYC).", "Together these used 8.9 vCPU-minutes."]}}